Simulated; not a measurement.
{"property": "hyperfine couplings of a paramagnetic defect, as ESR and ENDOR would see them", "host": "anatase TiO₂", "formula": "TiO2", "defect": "Co on a site of Ti", "symbol": "Co_Ti", "charge": -2, "spin_S": "3/2", "method": "Every coupling is calculated by DFT, and not measured, in the plane-wave PAW program VASP 6.6.1 (a patched build), with the tensors as in Szász, Hornos, Marsman and Gali (Phys. Rev. B 88, 075202). Each is under its method's name: the screened hybrid HSE06; DD-PBE0, an unscreened hybrid with a share of 1/ε∞ = 0.166 of exact exchange (with ε∞ from r²SCAN in our DFT code); the meta-GGA r²SCAN; or the GGA PBEsol. With less exact exchange a trapped carrier tends to spread further. The cell has 162 sites, on r²SCAN's lattice from our DFT code, with the Γ point alone, a cutoff of 400 eV and the PAW files Co_pv, O and Ti_sv. The starting structure and the spin came from an earlier search over sites, shapes and spins, in r²SCAN and HSE06 in our DFT code. HSE06 relaxed it at that spin, aiming at forces under 0.05 eV/Å. Each method was then made self-consistent at that one structure and spin, from HSE06's orbitals. The contact term includes VASP's perturbative term for the core's polarisation at Co, O and Ti, which VASP finds with a GGA's potential in every method. No zero-field splitting is given, since this method can't give one for spins on heavier atoms or on separate anions. The calculation is scalar-relativistic, with no spin–orbit coupling, and so has no g shift and no orbital term. It has no vibrations either. Nuclear spins, moments and abundances are from EasySpin's table, after Stone (IAEA INDC(NDS)-0658 and 0650).", "lab_check": "For transition-metal guests' own nuclei, the method missed its check against 28 measured couplings: HSE06's median error in a coupling's size was 39%, with 8 within 30%. DD-PBE0's was 39%, r²SCAN's 51% and PBEsol's 48%. Even the 16 d³ and d⁵ ions of V to Fe, which have little orbital moment, were all too small in size in HSE06, by 30 to 57%. The 5 d⁷ and d⁸ ions of Co, Ni and Cu, whose orbital term is left out, were all too large, by 15 to 216%. For nuclei other than transition-metal guests' own, the method passed its check against 73 measured couplings of 45 centres: HSE06's median error in a coupling's size was 7%, with 65 within 30%. DD-PBE0's was 7%, r²SCAN's 10% and PBEsol's 19%. HSE06's median error in 16 measured quadrupole couplings' sizes was 8%, and 58 of 71 centres had the point group of their source's model. Signs weren't checked, and many of the measured values were read from abstracts or from others' tables. Another 8 measured centres have no finished calculation.", "known_error": "In tests in HSE06 on a few centres, the largest coupling of the atom with the most spin changed by up to 7% in a cell twice as large (5 centres, in SiC, AlN, Si₃N₄ and HfO₂), by up to 3% with a higher cutoff and finer grids (9 centres), and by under 1% when relaxed further (10). In the first two of those tests, weaker couplings changed by up to 11% and 6%. All of those were at the Γ point. For five more centres in smaller cells of InGaZnO₄, In₂O₃ and ZnO, three of them at a mean-value point, the higher cutoff and finer grids changed none by over 4%. In narrower gaps the spin reaches further, and the errors are larger: for Se⁺ in Si, in PBEsol, 512 sites on a mesh changed the nearest Si's coupling by about 20%, and a weaker one by over a factor of two. Each PAW file was tested on a few small radicals or free ions, against all-electron X2C in PySCF in the same functional, with the coupling's operator by our own code. Each isotope below has VASP's error in a for the worst test with s-like spin, and for the worst with pure p or d spin, whose a comes from polarisation alone, where there was such a test. Those errors are percentages of the all-electron HSE06 value, and a positive one lies on the side away from zero. With p or d spin, much of r²SCAN's and PBEsol's difference from HSE06 in a is this error in the core's treatment, so b and the atoms' spins compare the functionals more fairly. The field gradients weren't tested in that way. Quadrupole couplings of B, Zn, Ga, Ge and In may be somewhat off. Searching 47 defects again, with three times the random moves, found a state that was over 0.1 eV lower at 5 of their 154 stable charges (3%), all in oxides.", "definitions": "Couplings are for H = S·A·I, with the state's whole spin S, and include the sign of the isotope's magnetic moment. The isotropic part a is the contact term. The axial part b is half of the dipolar principal value of largest size, so an axial tensor has a + 2b along its axis and a − b across it. At g = 2, 28.0 MHz splits a line by 1 mT. Vzz is the electric field gradient's principal value of largest size, and η is |Vxx − Vyy|/|Vzz|. In the methods other than HSE06, b and Vzz are from the principal values whose axes lie nearest to HSE06's. An atom's spin is the net spin, in electrons, of all the space that is nearer to it than to any other atom, so a vacancy's is shared among its neighbours. The parts by angular momentum are those within its PAW sphere, which misses much of a diffuse orbital and can take in some of a neighbour's. Places are in Å from the defect's middle. They and the axes are in the Cartesian frame of the primitive cell below. A small v is a vacancy.", "notes": ["In PBEsol the spin on its main atom has another shape than in HSE06, so the electronic state there is probably another one.", "Spin lies in the d shell of Co. Except in high-spin d⁵ and octahedral d³, the missing orbital term can change its couplings by up to a factor of three, or even their sign."], "structure_in_HSE06": {"in_words": "One Co lies on a 6-fold site of Ti, with 6 O at 2.02 to 2.13 Å.", "atoms_as_element_x_y_z_spin": ["Co 0.00 0.00 0.00 2.73", "O 0.04 1.96 -0.47 0.03", "O -1.96 -0.04 0.47 0.03", "O 1.98 -0.04 0.47 0.03", "O 0.04 -1.98 -0.47 0.03", "O -0.01 -0.01 -2.13 0.04", "O 0.01 0.01 2.13 0.04"]}, "spin_on_all_atoms_by_element": {"HSE06": {"Co": 2.73, "O": 0.21, "Ti": 0.07}, "DD-PBE0": {"Co": 2.69, "O": 0.24, "Ti": 0.08}, "r²SCAN": {"Co": 2.67, "O": 0.27, "Ti": 0.06}, "PBEsol": {"Co": 2.58, "O": 0.41, "Ti": 0.01}}, "isotopes": {"⁵⁹Co": {"I": "7/2", "γ/2π_MHz/T": 10.077, "Q_barn": 0.42, "natural_abundance_percent": 100.0, "tests_on_radicals": {"with pure d spin": {"all_electron_a_in_HSE06_MHz": -307, "VASP's_error_percent": {"HSE06": 6, "r²SCAN": 34, "PBEsol": 7}}}}, "¹⁷O": {"I": "5/2", "γ/2π_MHz/T": -5.774, "Q_barn": -0.0256, "natural_abundance_percent": 0.038, "tests_on_radicals": {"with s-like spin": {"all_electron_a_in_HSE06_MHz": -275, "VASP's_error_percent": {"HSE06": 3, "r²SCAN": 15, "PBEsol": 6}}, "with pure p spin": {"all_electron_a_in_HSE06_MHz": -58.8, "VASP's_error_percent": {"HSE06": 5, "r²SCAN": 69, "PBEsol": 19}}, "VASP's_error_in_b_in_HSE06_percent": 2}}, "⁴⁷Ti": {"I": "5/2", "γ/2π_MHz/T": -2.404, "Q_barn": 0.302, "natural_abundance_percent": 7.44, "tests_on_radicals": {"with pure d spin": {"all_electron_a_in_HSE06_MHz": 54.8, "VASP's_error_percent": {"HSE06": 21, "r²SCAN": -7}}, "with s-like spin": {"all_electron_a_in_HSE06_MHz": -40.1, "VASP's_error_percent": {"HSE06": -18, "r²SCAN": 28, "PBEsol": -20}}, "VASP's_error_in_b_in_HSE06_percent": 6}}}, "about_the_shells": "No symmetry was imposed on the runs. The approximate point group has those of the crystal's operations that keep the nearby atoms within 0.07 Å (0.2 Å in a flexible network, if its bonds match), and the main spins and their couplings within 15%, in HSE06 or on a mesh if one was run. Spins and tensors are averaged over it, since the supercell and its k-point often have less symmetry than the defect. Where they split like nuclei by more than that, the group found is too low. A shell is the nuclei of one element that lie about as far from the defect's middle and whose principal values match within about 5% of the largest, by symmetry or by chance. Its values are their mean, and its place, neighbours and axis are those of one of them. Only the defect's own atoms, those with the most spin and the most strongly coupled are given, and none that lies nearly as close to the defect's image in the next cell. The values are for one frozen structure, whose spin can be gathered on fewer atoms than ESR finds. A real centre that hops or tunnels between like distortions shows their average, and one on another of the host's sites may differ.", "approximate_point_group": "C2", "shells": [{"nucleus": "⁵⁹Co", "count": 1, "role": "the defect's own and the one with the most spin in HSE06", "place_Å": "0.00 0.00 0.00", "neighbours": "6 O at 2.02 to 2.13 Å", "spin_on_each_atom": {"HSE06": 2.727, "DD-PBE0": 2.685, "r²SCAN": 2.667, "PBEsol": 2.58}, "spin_in_its_sphere_in_HSE06": {"s": 0.007, "p": 0.012, "d": 2.698}, "isotropic_a_MHz": {"HSE06": -167, "DD-PBE0": -159, "r²SCAN": -146, "PBEsol": -139}, "core's_part_of_a_in_HSE06_MHz": -234, "axial_b_MHz": {"HSE06": 26.7, "DD-PBE0": 27.9, "r²SCAN": 24.5, "PBEsol": -35.3}, "principal_values_in_HSE06_MHz": [-205, -181, -113], "axis_of_b_in_HSE06": "-0.51 -0.51 0.69", "quadrupole_coupling_eQVzz/h_MHz": {"HSE06": 101, "DD-PBE0": 103, "r²SCAN": 90.3, "PBEsol": 77.3}, "η_in_HSE06": 0.57}, {"nucleus": "¹⁷O", "count": 2, "place_Å": "0.04 -1.98 -0.47", "from_the_nearest_atom_with_the_most_spin_Å": 2.03, "neighbours": "2 Ti at 1.83 to 1.91 Å and 1 Co at 2.03 Å", "spin_on_each_atom": {"HSE06": 0.027, "DD-PBE0": 0.031, "r²SCAN": 0.036, "PBEsol": 0.053}, "spin_in_its_sphere_in_HSE06": {"s": 0.005, "p": 0.018}, "isotropic_a_MHz": {"HSE06": -15.4, "DD-PBE0": -15.8, "r²SCAN": -16.7, "PBEsol": -16.4}, "core's_part_of_a_in_HSE06_MHz": 0.86, "axial_b_MHz": {"HSE06": -1.78, "DD-PBE0": -1.89, "r²SCAN": -2.0, "PBEsol": -2.3}, "principal_values_in_HSE06_MHz": [-19.0, -13.7, -13.5], "axis_of_b_in_HSE06": "0.04 0.96 0.27", "quadrupole_coupling_eQVzz/h_MHz": {"HSE06": -0.94, "DD-PBE0": -1.03, "r²SCAN": -1.03, "PBEsol": -1.35}, "η_in_HSE06": 0.17}, {"nucleus": "¹⁷O", "count": 2, "place_Å": "-1.96 -0.04 0.47", "from_the_nearest_atom_with_the_most_spin_Å": 2.02, "neighbours": "2 Ti at 1.83 to 1.92 Å and 1 Co at 2.02 Å", "spin_on_each_atom": {"HSE06": 0.031, "DD-PBE0": 0.035, "r²SCAN": 0.041, "PBEsol": 0.055}, "spin_in_its_sphere_in_HSE06": {"s": 0.005, "p": 0.02}, "isotropic_a_MHz": {"HSE06": -14.2, "DD-PBE0": -14.5, "r²SCAN": -15.5, "PBEsol": -16.8}, "core's_part_of_a_in_HSE06_MHz": 0.99, "axial_b_MHz": {"HSE06": -1.61, "DD-PBE0": -1.69, "r²SCAN": -1.78, "PBEsol": -2.32}, "principal_values_in_HSE06_MHz": [-17.4, -13.2, -11.9], "axis_of_b_in_HSE06": "0.96 -0.03 -0.29", "quadrupole_coupling_eQVzz/h_MHz": {"HSE06": -0.94, "DD-PBE0": -1.03, "r²SCAN": -1.03, "PBEsol": -1.42}, "η_in_HSE06": 0.31}, {"nucleus": "¹⁷O", "count": 2, "place_Å": "-0.01 -0.01 -2.13", "from_the_nearest_atom_with_the_most_spin_Å": 2.13, "neighbours": "2 Ti at 1.86 to 1.87 Å and 1 Co at 2.13 Å", "spin_on_each_atom": {"HSE06": 0.043, "DD-PBE0": 0.048, "r²SCAN": 0.053, "PBEsol": 0.077}, "spin_in_its_sphere_in_HSE06": {"s": 0.004, "p": 0.033}, "isotropic_a_MHz": {"HSE06": -11.2, "DD-PBE0": -11.4, "r²SCAN": -12.8, "PBEsol": -11.7}, "core's_part_of_a_in_HSE06_MHz": 1.79, "axial_b_MHz": {"HSE06": -2.52, "DD-PBE0": -2.7, "r²SCAN": -2.86, "PBEsol": -3.32}, "principal_values_in_HSE06_MHz": [-16.3, -9.39, -8.02], "axis_of_b_in_HSE06": "-0.04 -0.01 1.00", "quadrupole_coupling_eQVzz/h_MHz": {"HSE06": 1.35, "DD-PBE0": 1.28, "r²SCAN": 1.2, "PBEsol": 1.16}, "η_in_HSE06": 0.45}, {"nucleus": "⁴⁷Ti", "count": 2, "place_Å": "0.01 -3.76 -0.03", "from_the_nearest_atom_with_the_most_spin_Å": 3.76, "neighbours": "6 O at 1.83 to 2.00 Å", "spin_on_each_atom": {"HSE06": 0.015, "DD-PBE0": 0.017, "r²SCAN": 0.016, "PBEsol": 0.017}, "spin_in_its_sphere_in_HSE06": {"s": 0.001, "d": 0.016}, "isotropic_a_MHz": {"HSE06": -0.26, "DD-PBE0": -0.32, "r²SCAN": -0.53, "PBEsol": -0.55}, "core's_part_of_a_in_HSE06_MHz": 0.32, "axial_b_MHz": {"HSE06": -0.15, "DD-PBE0": -0.17, "r²SCAN": -0.17, "PBEsol": -0.22}, "principal_values_in_HSE06_MHz": [-0.56, -0.25, 0.04], "quadrupole_coupling_eQVzz/h_MHz": {"HSE06": -23.3, "DD-PBE0": -23.3, "r²SCAN": -23.0, "PBEsol": -22.8}, "η_in_HSE06": 0.25}], "agreement_between_methods": {"about": "Each is against HSE06. The overlap is 1 − Σ|s − s′|/Σ(|s| + |s′|) over all atoms, and is 1 where their spins are the same. The counts and the mean are over the shells above that have a principal value of 5 MHz or more in HSE06, and the mean is of the changes' sizes, in the principal value whose axis lies nearest to that of HSE06's largest.", "DD-PBE0": {"overlap_of_the_atoms'_spins": 0.99, "shells_with_the_same_sign_of_a": "4 of 4", "same_strongest_shell": true, "mean_change_in_the_largest_principal_value_percent": 3}, "r²SCAN": {"overlap_of_the_atoms'_spins": 0.98, "shells_with_the_same_sign_of_a": "4 of 4", "same_strongest_shell": true, "mean_change_in_the_largest_principal_value_percent": 11}, "PBEsol": {"overlap_of_the_atoms'_spins": 0.93, "shells_with_the_same_sign_of_a": "4 of 4", "same_strongest_shell": true, "mean_change_in_the_largest_principal_value_percent": 23}}, "host_crystal": {"space_group": "I4_1/amd", "primitive_cell_Å": ["-3.7775 0.0000 0.0000", "0.0000 -3.7775 0.0000", "1.8888 1.8888 4.7904"], "supercell_matrix": [[2, -1, 2], [1, -2, -2], [4, 1, 1]], "nearest_image_Å": 12.8}, "run_times": ["a rough start in PBEsol or PBEsol+U, an HSE06 relaxation, and the couplings in HSE06 and then in the three other methods, in VASP (162 atoms): 20,767 s on 16 vCPUs (AMD EPYC)."]}